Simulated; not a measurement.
{"formula": "NaTiSbO5", "space_group": "C2/c", "property": "band gap", "method": {"name": "HSE06, without phonons or spin–orbit coupling, but for the values that name the coupling", "program": "dft"}, "notes": ["The change that spin–orbit coupling makes to the gap is from HSE06 made self-consistent with it.", "Coordinates of k are in the reciprocal axes of the conventional cell."], "values": {"band_gap_eV": 4.52, "gap_type": "indirect", "valence_top_at": "zone-boundary point k = (0.5, 0.5, 0)", "conduction_bottom_at": "zone-boundary point k = (0, 1, 0)", "least_direct_gap_eV": 4.55, "least_direct_gap_at": "zone-boundary point k = (0, 1, 0)", "band_gap_with_spin_orbit_eV": 4.52, "least_direct_gap_with_spin_orbit_eV": 4.55}, "structure": {"cell": {"a": 6.829, "b": 9.169, "c": 7.288, "beta": 113.37}, "sites": [["Na", "4e", 0, 0.3285, 0.25], ["Ti", "4e", 0, 0.6827, 0.25], ["Sb", "4a", 0, 0, 0], ["O", "4e", 0, 0.0772, 0.25], ["O", "8f", 0.1041, 0.1965, 0.6131], ["O", "8f", 0.1996, 0.4378, 0.9206]], "relaxed_in": "r²SCAN", "starting_structure": "a calculated one from the Alexandria database"}, "ground_state": {"method": "r²SCAN", "program": "dft", "energy_above_hull_meV_per_atom": 25, "band_gap_eV": 3.33, "band_gap_with_spin_orbit_eV": 3.33, "magnetic_order": "none"}, "notes_on_the_results": {"on_the_method": {"known_error": "In our tests on 35 oxides of early transition metals to which it gave over 4 eV, HSE06's gap was always wider than the measured one, mostly an edge of absorption, by 1.0 eV on average."}}, "run_times": {"this_property": ["HSE06 single point with band energies, 2 runs (16 atoms): 20 s (24 k-points, bands at 3 k-points) and 20 s (3×3×3 k-mesh, bands at 2 k-points) on 16 vCPUs (Intel Xeon).", "HSE06+SOC single point with band energies (16 atoms, 3×3×3 k-mesh, bands at 2 k-points): 2.2 min on 16 vCPUs (Intel Xeon).", "Together these used 46 vCPU-minutes."]}}